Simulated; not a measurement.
{"formula": "Tl3Al2(PO4)3", "space_group": "Pnma", "property": "relaxed structure and formation energy", "method": {"name": "r²SCAN", "program": "our DFT code", "known_error": "On oxides and halides in our tests, it missed measured formation enthalpies by 0.07 eV per atom and volumes by 1% on average. Its competing phases and elements may have used any of our builds. Put on one zero, their energies agreed within 0.13 meV per atom in nine of ten, but about one magnetic run in fifty ended in another state."}, "notes": ["The values with spin–orbit coupling rest on a further run, with no atom moved. All the others leave it out. In our tests on six compounds, our DFT code and VASP differed by 0.01 eV per atom on average in the coupling's effect on the formation energy.", "The hull is built from a list of measured and predicted phases of these elements, in the same method. Most of those were relaxed by a learned potential and then loosely by DFT, which in a few left the potential's cell as it was.", "Without spin–orbit coupling, which lowers free atoms of Tl, Pb, Bi and Po, the cohesive energy is too high.", "A label such as Tl1 counts that element's sites, in the structure's order.", "The formation energy is relative to hcp Tl, fcc Al, black P (measured enthalpies usually start from red P or else from white P, which lies higher) and O₂ molecules.", "The relaxed crystal is itself among the listed phases, one from the Materials Project.", "The gap in r²SCAN is typically 20 to 30% too narrow, by our tests.", "With spin–orbit coupling a gap in r²SCAN is usually too narrow, so it needn't be nearer the real one than the gap without."], "caution": "Some of these results are doubtful; see the notes after them.", "values": {"formation_energy_eV_per_atom": -2.403, "energy_above_hull_meV_per_atom": 0, "cohesive_energy_eV_per_atom": 5.29, "band_gap_eV": 3.91, "gap_is_direct": false, "least_direct_gap_eV": 3.93, "density_g_per_cm3": 5.55, "volume_Å3_per_atom": 14.23, "magnetic_order": "none", "formation_energy_with_spin_orbit_eV_per_atom": -2.375, "band_gap_with_spin_orbit_eV": 3.7, "least_direct_gap_with_spin_orbit_eV": 3.72, "dimensions_of_bonding": 3, "is_polar": false, "nearest_neighbours_Å": {"P–O": 1.52, "Al–O": 1.79, "Tl–O": 2.74}, "neighbours": {"Tl1": "12 O at 2.95 to 3.54 Å and 4 Tl (2 at 3.69 and 2 at 3.79 Å) [2 more O at 4.19 Å]", "Tl2": "5 O at 2.74 to 3.12 Å [2 more O at 3.37 to 3.41 Å]", "Al": "5 O at 1.79 to 1.90 Å [AlO₅ trigonal bipyramid]", "P1 and P2": "4 O at 1.52 to 1.55 Å", "O1 and O2": "1 P at 1.53 Å and 3 Tl at 2.74 to 2.98 Å", "O3": "1 P at 1.52 Å, 1 Al at 1.86 Å (P–O–Al 146°) and 2 Tl at 3.01 and 3.54 Å", "O4": "1 P at 1.54 Å, 1 Al at 1.90 Å (P–O–Al 131°) and 2 Tl at 2.93 and 2.95 Å", "O5": "1 P at 1.54 Å and 1 Al at 1.80 Å (P–O–Al 136°)", "O6": "1 P at 1.53 Å, 1 Al at 1.79 Å (P–O–Al 139°) and 1 Tl at 3.12 Å", "O7": "1 P at 1.55 Å, 1 Al at 1.79 Å (P–O–Al 139°) and 3 Tl (1 at 3.04, 1 at 3.28 and 1 at 3.40 Å)"}, "shortest_distances_of_other_pairs_Å": {"Tl–P": 3.38, "Tl–Tl": 3.61, "Tl–Al": 3.97}, "lowest_mixture_of_other_formulas": [{"formula": "AlPO4", "space_group": "P3_221", "share_of_atoms": 0.6, "formation_energy_eV_per_atom": -2.86, "structure_is_from": "the Materials Project"}, {"formula": "Tl3PO4", "space_group": "P6_3", "share_of_atoms": 0.4, "formation_energy_eV_per_atom": -1.68, "structure_is_from": "the Materials Project"}], "energy_above_that_mixture_meV_per_atom": -14}, "structure": {"cell": {"a": 6.124, "b": 17.843, "c": 10.421}, "sites": [["Tl", "4c", 0.2237, 0.25, 0.1427], ["Tl", "8d", 0.2319, 0.1417, 0.8415], ["Al", "8d", 0.239, 0.5827, 0.917], ["P", "4c", 0.2322, 0.25, 0.5048], ["P", "8d", 0.2485, 0.54, 0.6269], ["O", "4c", 0.0217, 0.25, 0.5837], ["O", "4c", 0.4395, 0.25, 0.5869], ["O", "8d", 0.0416, 0.5739, 0.57], ["O", "8d", 0.0685, 0.096, 0.0934], ["O", "8d", 0.2027, 0.5377, 0.0697], ["O", "8d", 0.2329, 0.5285, 0.7723], ["O", "8d", 0.2349, 0.1823, 0.4109]], "relaxed_in": "r²SCAN", "before_relaxation": {"source": "a measured one from the Crystallography Open Database", "space_group": "Pna2_1", "cell": {"a": 6.148, "b": 10.396, "c": 17.787}, "sites": [["Tl", "4a", 0.2357, 0.1422, 0], ["Tl", "4a", 0.2384, 0.8399, 0.1074], ["Tl", "4a", 0.2416, 0.8346, 0.8902], ["Al", "4a", 0.2424, 0.9195, 0.661], ["Al", "4a", 0.2462, 0.9163, 0.3275], ["P", "4a", 0.2391, 0.5085, 0.9977], ["P", "4a", 0.2483, 0.1275, 0.789], ["P", "4a", 0.2495, 0.1293, 0.2069], ["O", "4a", 0.0288, 0.5878, 0.9919], ["O", "4a", 0.0408, 0.5815, 0.6669], ["O", "4a", 0.0506, 0.5731, 0.3244], ["O", "4a", 0.0547, 0.0866, 0.5012], ["O", "4a", 0.0593, 0.0896, 0.1562], ["O", "4a", 0.0658, 0.0922, 0.8403], ["O", "4a", 0.2026, 0.0674, 0.7128], ["O", "4a", 0.2287, 0.0763, 0.2861], ["O", "4a", 0.2289, 0.7734, 0.7216], ["O", "4a", 0.233, 0.4148, 0.9302], ["O", "4a", 0.2469, 0.2733, 0.7786], ["O", "4a", 0.2478, 0.9235, 0.5638]]}}, "measured": ["Measured at an unlisted temperature, in space group Pna2_1: a = 6.148 Å, b = 10.396 Å and c = 17.787 Å (Inorganic Chemistry, 2000; COD 4320995). The relaxed volume is 0.2% larger. The relaxed crystal is more symmetric than the measured one: its cell's shape differs by strains of up to 0.5%, and its atoms are displaced by up to 0.17 Å."], "notes_on_the_results": {"notes": ["DFT reaches this structure both by itself and after a learned potential has taken the relaxation's first steps. No distortion of lower symmetry was looked for, except any that an order of spins or orbitals brings, so the crystal may be unstable against one.", "The crystal's relaxation began in space group Pna2_1 with 80 atoms in the primitive cell, and ended within 0.03 Å of the higher symmetry of space group Pnma.", "Through its 12 O, Tl1 shares faces with 4 Tl and 2 P, edges with 2 Tl, 4 Al and 3 P, and corners with 2 Al. Through its 5 O, Tl2 shares a face with 1 Tl, edges with 1 Tl and 1 P, and corners with 3 Al and 3 P. Through its 5 O, Al shares edges with 2 Tl, and corners with 4 Tl and 5 P. Through its 4 O, P1 shares faces with 2 Tl, an edge with 1 Tl, and corners with 4 Tl and 2 Al. Through its 4 O, P2 shares edges with 2 Tl, and corners with 1 Tl and 4 Al.", "No other structure of this formula was found to lie lower.", "No moments survive from a start with parallel spins.", "The band gap is indirect, from a point near k = (0.4, 0, 0) to a point near k = (0.3, 0, 0). At their nearest, the two edges' k-points lie 0.10 Å⁻¹ apart. The least direct gap lies at a point near k = (0.32, 0.04, 0). Here k is in the reciprocal axes of the conventional cell.", "Its band edges weren't searched for again with spin–orbit coupling, so its gap with that may be too wide."]}, "run_times": {"relaxation_and_ground_state": ["The learned potential PET-MAD, first guess at the structure, which DFT may not use (80 atoms): 17 s on 4 vCPUs (AMD EPYC).", "Our DFT code, r²SCAN single point, 2 runs (80 atoms, 12 k-points, spin-polarised): 27 to 32 s each on 16 vCPUs (Intel Xeon).", "Our DFT code, r²SCAN single point (80 atoms, 6 k-points): 35 s on 4 vCPUs (Intel Xeon).", "Our DFT code, r²SCAN relaxation, 4 runs (80 atoms): from 22 s (6 k-points, 3 steps) to 64 s (36 k-points, 2 steps) on 16 vCPUs (Intel Xeon), summing to 2.6 min.", "Our DFT code, r²SCAN single point with band energies, 4 runs (80 atoms, 12 k-points): from 59 s (bands at 15 k-points) to 1.9 min (bands at 41 k-points) on 16 vCPUs (Intel Xeon), summing to 5.2 min.", "Our DFT code, r²SCAN+SOC single point with band energies (80 atoms, 6 k-points, bands at 17 k-points): 4.5 min on 16 vCPUs (Intel Xeon).", "Together these used 3.6 vCPU-hours."]}}